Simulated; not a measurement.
{"formula": "C13H13N5O", "space_group": "P-1", "property": "band gap", "method": {"name": "HSE06, without phonons or spin–orbit coupling, but for the values that name the coupling", "program": "dft", "known_error": "In our tests on crystals of molecules or rare-gas atoms, HSE06's gap was 2 to 4.6 eV narrower than our G₀W₀'s and 3.8 narrower than one measured band gap, though 0.3 above one edge of absorption."}, "notes": ["HSE06's band edges were sought on its k-mesh, at points where the ground state's bands lie at or near their edges, and where its own levels pointed to a narrower gap. So a place that symmetry doesn't fix is usually taken from those bands, and is only rough.", "Coordinates of k are in the reciprocal axes of the conventional cell."], "values": {"band_gap_eV": 4.25, "gap_type": "indirect", "valence_top_at": "zone-boundary point k = (0, 0.5, 0.5)", "conduction_bottom_at": "zone-boundary point k = (0.5, 0.5, 0.5)", "least_direct_gap_eV": 4.3, "least_direct_gap_at": "near k = (0.45, 0.42, −0.21)", "band_gap_with_spin_orbit_eV": 4.25}, "structure": {"cell": {"a": 7.228, "b": 7.939, "c": 9.927, "alpha": 78.41, "beta": 85.08, "gamma": 82.68}, "sites": [["C", "2i", 0.0196, 0.2226, 0.3635], ["C", "2i", 0.1053, 0.0114, 0.6848], ["C", "2i", 0.1437, 0.7488, 0.5514], ["C", "2i", 0.1752, 0.7933, 0.0541], ["C", "2i", 0.224, 0.5315, 0.9006], ["C", "2i", 0.2513, 0.4972, 0.0413], ["C", "2i", 0.2585, 0.3982, 0.8266], ["C", "2i", 0.2788, 0.861, 0.5449], ["C", "2i", 0.3071, 0.3279, 0.1095], ["C", "2i", 0.3288, 0.2885, 0.2624], ["C", "2i", 0.3232, 0.2318, 0.8914], ["C", "2i", 0.3445, 0.1983, 0.0326], ["C", "2i", 0.3602, 0.6785, 0.4071], ["H", "2i", 0.0368, 0.8074, 0.0136], ["H", "2i", 0.0839, 0.1204, 0.7372], ["H", "2i", 0.1427, 0.4289, 0.3917], ["H", "2i", 0.1738, 0.8717, 0.1325], ["H", "2i", 0.1744, 0.6607, 0.8492], ["H", "2i", 0.2328, 0.426, 0.7177], ["H", "2i", 0.278, 0.8344, 0.9703], ["H", "2i", 0.3533, 0.1281, 0.8337], ["H", "2i", 0.383, 0.1524, 0.2923], ["H", "2i", 0.3883, 0.068, 0.0859], ["H", "2i", 0.4304, 0.3659, 0.2881], ["H", "2i", 0.4415, 0.6199, 0.3289], ["H", "2i", 0.4606, 0.1286, 0.5769], ["O", "2i", 0.227, 0.6193, 0.1206], ["N", "2i", 0.0348, 0.0859, 0.2993], ["N", "2i", 0.1576, 0.3232, 0.3457], ["N", "2i", 0.1973, 0.6345, 0.4637], ["N", "2i", 0.2683, 0.9935, 0.6118], ["N", "2i", 0.4176, 0.8126, 0.4533]], "relaxed_in": "r²SCAN+rVV10", "starting_structure": "a measured one from the Crystallography Open Database"}, "ground_state": {"method": "r²SCAN+rVV10", "program": "dft", "energy_above_hull_meV_per_atom": 190, "band_gap_eV": 3.46, "magnetic_order": "none"}, "notes_on_the_results": {"notes": ["Spin–orbit coupling doesn't change the gap in r²SCAN on this structure, and so is taken not to change HSE06's."]}, "run_times": {"this_property": ["HSE06 single point with band energies (64 atoms, 12 k-points, bands at 7 k-points): 59 s on 16 vCPUs (Intel Xeon).", "r²SCAN single point, 2 runs (64 atoms): 11 s (18 k-points) and 38 s (75 k-points) on 16 vCPUs (Intel Xeon).", "r²SCAN single point with band energies, 2 runs (64 atoms, 18 k-points): 18 s (bands at 38 k-points) and 52 s (bands at 90 k-points) on 16 vCPUs (Intel Xeon).", "r²SCAN+SOC single point with band energies (64 atoms, 18 k-points, with a search for the band edges over many further k-points): 26 s on 16 vCPUs (Intel Xeon).", "Together these used 54 vCPU-minutes.", "Of these, the runs added for a study of the band edges with spin–orbit coupling (methods run: r²SCAN, r²SCAN+SOC) used 39 vCPU-minutes.", "A calculation may also rest on runs that weren't added for it."]}}